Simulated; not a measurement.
{"formula": "Sc4Cu3Ag", "space_group": "P4/mmm", "property": "surface energy and work function", "of": {"face": "(0 0 1)", "terminations": ["Sc, with Cu at 1.58 Å, Sc at 3.19 Å, Cu at 4.80 Å, Sc at 6.40 Å and Cu at 8.01 Å beneath it as cut", "Ag, with Sc at 1.84 Å beneath it as cut"]}, "method": {"name": "r²SCAN on a slab", "program": "dft", "known_error": "In our r²SCAN tests, work functions were 0.2 eV too low on average and up to 0.7 (37 faces of 16 crystals), and five elements' mean surface energies within 21% of measurement; compounds' are untested."}, "notes": ["The surface stress is rough: in our test on one face of a metal, it went from 0.8 to 1.9 N/m with the mesh and the thickness.", "The cut breaks 37.5 Sc–Ag (2.95 Å) and 9.4 Sc–Sc (3.68 Å) bonds per nm², for the two new faces together.", "The slab's two sides differ, so its energy and stress are their means, and any pair of numbers is in the order of the terminations.", "The slab is bare and stoichiometric. A learned potential (PET-OMat) chose its cut and starting positions, from which r²SCAN relaxed it, with its middle held. A reconstruction may have been missed, and no other thickness was tried."], "structure": {"cell": {"a": 3.266, "c": 13.267}, "sites": [["Sc", "2g", 0, 0, 0.1211], ["Sc", "2g", 0, 0, 0.3615], ["Cu", "1c", 0.5, 0.5, 0], ["Cu", "2h", 0.5, 0.5, 0.2421], ["Ag", "1d", 0.5, 0.5, 0.5]], "relaxed_in": "r²SCAN", "starting_structure": "a guess, made by putting other elements into another crystal's structure, and relaxing or resizing it with learned potentials", "slab": {"atoms": 8, "thickness_A": 13.3, "surface_cell": {"a": 3.27, "b": 3.27, "gamma": 90.0}}}, "values": {"mean_surface_energy_J_per_m2": 1.34, "work_function_eV": [3.38, 3.91], "mean_tensile_surface_stress_averaged_over_directions_N_per_m": 1.7, "outer_atoms_move_out_from_slab_middle_A": [{"Sc": -0.07}, {"Ag": 0.01}]}, "ground_state": {"method": "r²SCAN", "program": "dft", "energy_above_hull_meV_per_atom": 2, "magnetic_order": "none"}, "run_times": {"this_property": ["The learned potential PET-OMat, first guess at the structure, which DFT may not use (8 atoms): 11 s on 4 vCPUs (AMD EPYC).", "The learned potential PET-OMat, screening and relaxations of candidate slabs, 3 runs (at most 112 atoms): from 92 s (1 face) to 5.0 min (15 faces) on 16 vCPUs (AMD EPYC), summing to 8.2 min.", "r²SCAN relaxation in a fixed cell (8 atoms, 144 k-points, cell with vacuum, 4 steps): 47 s on 4 vCPUs (Intel Xeon).", "r²SCAN relaxation in a fixed cell, 4 runs (cell with vacuum): from 39 s (32 atoms, 36 k-points, 5 steps) to 5.9 min (64 atoms, 24 k-points, 8 steps) on 16 vCPUs, summing to 11 min.", "r²SCAN single point, 4 runs (8 atoms): from 26 s (1,445 k-points) to 1.8 min (1,428 k-points) on 4 vCPUs (Intel Xeon), summing to 4.1 min.", "r²SCAN single point, 5 runs: from 25 s (16 atoms, 714 k-points) to 2.3 min (64 atoms, 34 k-points, cell with vacuum) on 16 vCPUs, summing to 7.2 min.", "Together these used 7.4 vCPU-hours.", "These runs were for 5 cuts of its faces together."]}}